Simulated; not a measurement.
{"formula": "AgIn5Se8", "space_group": "P-42m", "property": "electronic permittivity and Born charges", "method": {"name": "HSE06 perturbation theory, with the ions held, on the structure from r²SCAN+rVV10", "program": "dft", "known_error": "In our tests of HSE06 on 19 crystals without moments, the electronic permittivity was typically 2% from the measured one, and at worst 35% too low."}, "notes": ["Those differ slightly, which adds to the error of any difference between the runs, and can by itself fail a check.", "The structure's stability wasn't tested in HSE06.", "The remaining notes are on the crystal's structure and ground state.", "A real form can lie above another if it is made at high pressure or temperature. DFT can also misrank two forms, as r²SCAN puts rutile above anatase, and hcp Co above bcc.", "r²SCAN+rVV10 puts Cu's and Ag's filled d levels too high, so such a compound's gap is typically 0.6 to 1.1 eV too narrow, and can close."], "caution": "Some of these results are doubtful; see the notes after them.", "structure": {"cell": {"a": 5.799, "c": 11.761}, "sites": [["Ag", "1a", 0, 0, 0], ["In", "1b", 0.5, 0.5, 0.5], ["In", "4m", 0, 0.5, 0.2453], ["Se", "4n", 0.225, 0.225, 0.3883], ["Se", "4n", 0.2754, 0.2754, 0.8836]], "relaxed_in": "r²SCAN+rVV10", "starting_structure": "a measured one from the Crystallography Open Database"}, "values": {"electronic_permittivity": null, "refractive_index": null, "principal_refractive_indices": null, "birefringence": null, "reflectance_below_the_gap": null, "electronic_polarisability_Å3_per_formula_unit": null, "electronic_permittivity_tensor": null, "born_charges_e": null}, "ground_state": {"method": "r²SCAN+rVV10", "program": "dft", "energy_above_hull_meV_per_atom": 6, "magnetic_order": "none"}, "notes_on_the_results": {"notes": ["The numbers that follow are only as calculated, and are too unsure to count as results. The response to a field didn't converge with the k-points of our usual mesh, and no finer one was run.", "Electronic permittivity ε∞, with the ions held: 6.72 in the plane of a and b and 6.55 along c, with a mean of 6.67. Well below the gap and above the vibrations, the mean gives a refractive index of 2.582, and the birefringence is 0.033, with the lower index for a field along c.", "Born charges in e, as means over directions: Ag +1.12, In1 +2.79 (principal values +2.62, +2.62 and +3.14), In2 +2.82 (principal values +2.47, +2.87 and +3.13), Se1 −2.08 (principal values −2.61, −2.47 and −1.16), Se2 −1.72 (principal values −2.63, −1.58 and −0.96).", "Where the gap without exact exchange is narrow or closed, as it is here, HSE06's electronic permittivity can be far off.", "The remaining notes are on the crystal's structure and ground state.", "The crystal lies 6 meV per atom above another structure of this formula, one built by analogy with a form of AgIn₅S₈, in space group F-43m."]}, "run_times": {"this_property": ["HSE06 single point (14 atoms, 32 k-points): 49 s on 16 vCPUs (AMD EPYC).", "HSE06 DFPT permittivity and Born charges with their ground state (14 atoms, 32 k-points): 21 min on 32 vCPUs (AMD EPYC).", "r²SCAN DFPT permittivity and Born charges with their ground state (14 atoms, 32 k-points): 2.6 min on 16 vCPUs (AMD EPYC).", "r²SCAN DFPT permittivity and Born charges with their ground state (14 atoms, 100 k-points, 405-point k-mesh for the density and further k-points of its own for the field's response): 3.0 min on 16 vCPUs (AMD EPYC).", "Together these used 13 vCPU-hours."]}}